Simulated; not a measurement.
{"formula": "VPt2", "space_group": "Immm", "property": "relaxed structure and ground state", "method": {"name": "B3LYP", "program": "dft", "in_general": "The crystal is relaxed with density functional theory in a plane-wave PAW code, using B3LYP, a hybrid functional that was fitted to molecules, with a fifth of exact exchange, with spin. DFT starts from a learned potential's guess (PET-MAD or PET-OMat) where that lies near the starting structure, and from the starting structure too where the guess goes far. A few collinear magnetic orders are tried wherever a moment survives, and the relaxation keeps the starting symmetry unless such an order lowers it. All this is at 0 K, for perfectly ordered crystals, without zero-point energy, spin–orbit coupling, a Hubbard U or long-range dispersion forces. Here r²SCAN relaxes each crystal first and searches its magnetic orders. B3LYP then relaxes it again on a coarser k-mesh, and its energy is corrected to the usual mesh by the change that r²SCAN shows between the two. In HSE06, where we tested it, that leaves an error of about 2 meV per atom in an insulator, and up to 20 in a metal. Where both functionals give a crystal no moments and a gap of over 0.15 eV, and r²SCAN shows that the coarser mesh displaces its structure, that is corrected in the same way.", "caveats": ["In a magnetic alloy or element, B3LYP has several states of the d orbitals, and one of lower symmetry may lie below this one. In our tests in HSE06 one did in four of eight such metals, by 0.04 to 0.21 eV per atom."]}, "notes": ["In a magnetic alloy or element, B3LYP has several states of the d orbitals, and one of lower symmetry may lie below this one. In our tests in HSE06 one did in four of eight such metals, by 0.04 to 0.21 eV per atom.", "B3LYP began from r²SCAN's result, and ran on a coarser k-mesh. Its energy is corrected to the usual mesh by the change that r²SCAN shows between the two, which in a metal leaves it uncertain by 5 to 20 meV per atom."], "structure": {"cell": {"a": 2.787, "b": 3.871, "c": 8.595}, "sites": [["V", "2a", 0, 0, 0], ["Pt", "4i", 0, 0, 0.3397]], "relaxed_in": "B3LYP", "starting_structure": "a measured one from the Crystallography Open Database", "before_relaxation": {"space_group": "Immm", "cell": {"a": 2.73, "b": 3.8, "c": 8.323}, "sites": [["V", "2a", 0, 0, 0], ["Pt", "4i", 0, 0, 0.341]]}}, "values": {"volume_Å3_per_atom": 15.46, "density_g_per_cm3": 15.8, "band_gap_eV": 0.0, "magnetic_order": "antiferromagnetic", "net_spin_moment_μB_per_formula_unit": 0.0, "largest_atomic_spin_moment_μB": 1.74}, "measured": ["Measured at an unlisted temperature: a = 2.730 Å, b = 3.800 Å and c = 8.323 Å (Giessen and Grant, Journal of the Less-Common Metals 8, 114, 1965; COD 1538092). The relaxed volume is 7.4% larger. In the measured cell, the relaxed fractional coordinates put every atom within 0.02 Å of its measured place."], "notes_on_the_results": {"notes": ["Relaxed VPt₂: space group Immm, 3 atoms in the primitive cell, 15.46 Å³ per atom, 15.80 g/cm³", "Neighbours: V has 10 Pt (8 at 2.75 and 2 at 2.92 Å) and 2 V at 2.79 Å [cuboctahedron]. Pt has 5 V (4 at 2.75 and 1 at 2.92 Å) and 7 Pt (1 at 2.76, 2 at 2.79 and 4 at 2.84 Å) [cuboctahedron].", "Formation energy: −0.710 eV per atom, from bcc V (space group Im-3m) and fcc Pt (space group Fm-3m, ferromagnetic in the lowest state that our search found in B3LYP, unlike the real metal).", "Magnetism: antiferromagnetic, with no net moment. Spins are opposed in all of the V–V pairs at 2.79 Å and in all at 3.87 Å. The spins form alternating (110) layers, 2.3 Å apart. The moments within atomic spheres, whose radii are about 0.4 of each atom's shortest bond and so grow with it, are V ±1.74, Pt ±0.11 μB. This order is the lowest that a search in r²SCAN found from seven collinear starts. In r²SCAN itself, the best order with opposed spins lies 49 meV per V below parallel spins.", "This order strains the crystal by up to 0.2%, which is averaged out in the structure above.", "r²SCAN had relaxed the crystal to 14.55 Å³ per atom.", "Band gap (B3LYP): none, so it is a metal."]}, "run_times": {"this_calculation": ["r²SCAN single point, 13 runs: from 6 s (3 atoms, 960 k-points, light settings) to 65 s (6 atoms, 480 k-points, spin-polarised, light settings) on 4 vCPUs (Intel Xeon), summing to 4.2 min.", "r²SCAN single point, 2 runs (6 atoms, 972 k-points, spin-polarised): 15 to 35 s each on 16 vCPUs.", "r²SCAN relaxation, 2 runs (3 atoms, 960 k-points, spin-polarised, 6 steps): 21 to 22 s each on 4 vCPUs (Intel Xeon).", "r²SCAN relaxation, 5 runs: from 12 s (6 atoms, 8×8×8 k-mesh, spin-polarised, 6 steps) to 38 s (3 atoms, 4,608 k-points, spin-polarised, 6 steps) on 16 vCPUs, summing to 1.7 min.", "B3LYP single point, 3 runs: from 70 s (3 atoms, 576 k-points) to 21 min (6 atoms, 288 k-points, spin-polarised) on 16 vCPUs, summing to 36 min.", "B3LYP relaxation (6 atoms, 288 k-points, spin-polarised, 6 steps): 37 min on 16 vCPUs (Intel Xeon).", "Together these used 21 vCPU-hours."]}}